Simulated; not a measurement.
{"formula": "CuTe2Cl", "space_group": "P2_1/c", "property": "Bader charges", "method": {"name": "r²SCAN+rVV10, with Bader's analysis of the density", "program": "our DFT code", "known_error": "In our tests on over 100 crystals, our DFT code's and VASP's mean charges of an element differed by 0.01 e in the median, and by about 0.3 e at most, in perchlorates, where our DFT code's match a calculation with all the electrons."}, "notes": ["Sites are numbered by element in the order of the structure's list, and are given only where an element's atoms differ by 0.05 e or more.", "A Bader charge is not an oxidation state: in a salt it's usually smaller, and in an alloy it also counts how the atoms share the space.", "Our own script averages the atoms' charges, and gives any maximum of the density on a bond between two like atoms of a non-metal or metalloid to those atoms.", "The values leave out spin–orbit coupling.", "The remaining notes are on the crystal's structure and ground state.", "r²SCAN+rVV10 puts Cu's and Ag's filled d levels too high, so such a compound's gap is typically 0.6 to 1.1 eV too narrow, and can close."], "caution": "The crystal's structure or ground state is in some doubt; see the notes after the results.", "structure": {"cell": {"a": 8.167, "b": 4.976, "c": 12.093, "beta": 117.49}, "sites": [["Cu", "4e", 0.1721, 0.1451, 0.2484], ["Te", "4e", 0.2653, 0.0094, 0.6351], ["Te", "4e", 0.4181, 0.7061, 0.8591], ["Cl", "4e", 0.0887, 0.1038, 0.877]], "relaxed_in": "r²SCAN+rVV10", "starting_structure": "a measured one from the Crystallography Open Database"}, "values": {"mean_charges_e": {"Cu": 0.45, "Te": 0.11, "Cl": -0.66}, "charges_of_unlike_sites_e": {"Te1": 0.14, "Te2": 0.07}, "mean_basin_volumes_Å3": {"Cu": 15.1, "Te": 33.4, "Cl": 27.1}}, "ground_state": {"method": "r²SCAN+rVV10", "program": "our DFT code", "energy_above_hull_meV_per_atom": 0, "magnetic_order": "none"}, "notes_on_the_results": {"notes": ["The remaining notes are on the crystal's structure and ground state.", "Learned potentials relaxed some other structures of this formula and put them higher, and DFT didn't calculate them, so one may still be lower."]}, "run_times": {"this_property": ["Our DFT code, r²SCAN+rVV10 single point with Bader charges (16 atoms, 96 k-points): 25 s on 16 vCPUs (AMD EPYC)."]}}